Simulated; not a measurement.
{"formula": "Mg2MnSnO6", "space_group": "R3", "property": "electronic permittivity and Born charges", "method": {"name": "HSE06 perturbation theory, with the ions held, on the structure from r²SCAN+U (U = 1.7 eV on Mn), in its magnetic order", "program": "dft", "known_error": "In our tests of HSE06 on 15 magnetic insulators, beside four in which it gave no value or didn't finish, the electronic permittivity was typically 6% from the measured one, and no crystal's mean error was much over 10%, except in two compounds of Eu, whose values were 20 and 51% too high."}, "notes": ["The indices and the reflectance, at normal incidence, hold well below the gap and above the vibrations, and the polarisability is by Clausius and Mossotti's relation. A single permittivity is a mean over directions, and the single index and the reflectance follow from the mean electronic permittivity. The principal indices are listed lowest first, and the birefringence is their spread.", "Tensors have x along a and y in the plane of a and b, and a Born tensor is that of the atom at its site's listed position, with a row for each direction of the field. An element's sites are numbered in the structure's order.", "The structure's stability wasn't tested in HSE06.", "The values leave out spin–orbit coupling.", "The remaining notes are on the crystal's structure and ground state.", "In our tests on oxides, the gap in r²SCAN with a U missed measured ones by 0.5 eV on average, and was about as often too wide as too narrow.", "r²SCAN+U can choose the wrong magnetic order, or give one to a crystal that really has none."], "structure": {"cell": {"a": 5.111, "c": 13.644}, "sites": [["Mg", "3a", 0, 0, 0], ["Mg", "3a", 0, 0, 0.4959], ["Mn", "3a", 0, 0, 0.7028], ["Sn", "3a", 0, 0, 0.2087], ["O", "9b", 0.0383, 0.3402, 0.7721], ["O", "9b", 0.0465, 0.6753, 0.2769]], "relaxed_in": "r²SCAN+U (U = 1.7 eV on Mn)", "starting_structure": "a calculated one from the Alexandria database"}, "values": {"electronic_permittivity": 4.7, "refractive_index": 2.17, "principal_refractive_indices": [2.159, 2.159, 2.189], "birefringence": 0.03, "reflectance_below_the_gap": 0.136, "electronic_polarisability_Å3_per_formula_unit": 13.6, "electronic_permittivity_tensor": [[4.66, 0, 0], [0, 4.66, 0], [0, 0, 4.79]], "born_charges_e": [{"site": "Mg1", "mean": 2.0, "tensor": [[2.24, -0.11, 0], [0.11, 2.24, 0], [0, 0, 1.54]]}, {"site": "Mg2", "mean": 2.14, "tensor": [[2.01, 0.3, 0], [-0.3, 2.01, 0], [0, 0, 2.38]]}, {"site": "Mn", "mean": 4.24, "tensor": [[4.2, 0.75, 0], [-0.75, 4.2, 0], [0, 0, 4.31]]}, {"site": "Sn", "mean": 4.96, "tensor": [[4.79, -1.15, 0], [1.15, 4.79, 0], [0, 0, 5.31]]}, {"site": "O1", "mean": -2.25, "tensor": [[-1.71, 0.3, 0.28], [0.22, -2.8, -1.05], [0.4, -1.05, -2.25]]}, {"site": "O2", "mean": -2.19, "tensor": [[-2.62, 0.29, -0.87], [0.22, -1.69, 0.4], [-0.88, 0.5, -2.26]]}]}, "ground_state": {"method": "r²SCAN+U", "program": "dft", "energy_above_hull_meV_per_atom": 63, "magnetic_order": "ferromagnetic"}, "run_times": {"this_property": ["HSE06 single point (10 atoms, 50 k-points, spin-polarised): 11 s on 16 vCPUs (AMD EPYC).", "HSE06 DFPT permittivity and Born charges with their ground state (10 atoms, 50 k-points, further k-points of its own for the field's response, spin-polarised): 94 s on 16 vCPUs (Intel Xeon).", "Together these used 28 vCPU-minutes."]}}